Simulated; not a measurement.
{"formula": "(H3O)In(HPO3)2", "space_group": "P6_3mc", "property": "Raman spectrum", "method": {"name": "harmonic modes at Γ, from force constants by displacements in r²SCAN+rVV10, and Born charges and Raman tensors by perturbation theory in r²SCAN, with Placzek's formula for a powder's areas at 532 nm and 300 K, off resonance", "program": "The DFT code, with our own scripts for the modes, their symmetries and their areas", "known_error": "In our tests on 40 insulators, half of 110 measured Raman lines were met within 1.4%, and nine in ten within 7%; none of those crystals had an imaginary mode at Γ."}, "notes": ["Strongest means of largest area. Widths aren't calculated, and a narrow line may stand taller.", "A mode whose frequency is imaginary or zero has no Raman strength.", "Only a few kinds of bond are examined in naming a mode's motion, so it may also stretch others.", "Polar modes are given at their transverse frequencies, with only the Raman area that is scattered within about 15 cm⁻¹ of those. Their longitudinal and oblique waves scatter at other frequencies, and are left out of the lines, the total and the shares.", "A negative frequency is an imaginary one.", "Stability away from Γ wasn't calculated.", "The remaining notes are on the crystal's structure and ground state.", "The gap in r²SCAN+rVV10 is typically 20 to 30% too narrow, by our tests."], "caution": "Some of these results are doubtful; see the notes after them.", "values": {"lines_allowed_by_symmetry": 40, "strongest_line_cm-1": null, "strongest_line_percent_of_area": null, "strongest_line_efficiency_1e-9_per_cm_per_sr": null, "total_efficiency_1e-9_per_cm_per_sr": null, "lines": [{"frequency_cm-1": -56, "symmetry": "E2", "area_percent_of_strongest": null, "kinetic_energy_and_motion": "O 90%; turns HPO₃ groups"}, {"frequency_cm-1": -49, "symmetry": "E1", "area_percent_of_strongest": null, "kinetic_energy_and_motion": "O 89%; turns HPO₃ groups"}, {"frequency_cm-1": 33, "symmetry": "E2", "area_percent_of_strongest": null, "kinetic_energy_and_motion": "In 44%, O 34%, P 21%"}, {"frequency_cm-1": 94, "symmetry": "E1", "area_percent_of_strongest": null, "kinetic_energy_and_motion": "O 80%, H 17%; shifts H₃O groups"}, {"frequency_cm-1": 96, "symmetry": "E2", "area_percent_of_strongest": null, "kinetic_energy_and_motion": "O 82%, H 18%; shifts H₃O groups"}, {"frequency_cm-1": 159, "symmetry": "A1", "area_percent_of_strongest": null, "kinetic_energy_and_motion": "O 79%; shifts H₃O groups"}, {"frequency_cm-1": 177, "symmetry": "E2", "area_percent_of_strongest": null, "kinetic_energy_and_motion": "O 52%, P 26%, In 20%; shifts HPO₃ groups"}, {"frequency_cm-1": 183, "symmetry": "E1", "area_percent_of_strongest": null, "kinetic_energy_and_motion": "O 49%, In 24%, P 24%; shifts HPO₃ groups"}, {"frequency_cm-1": 214, "symmetry": "A1", "area_percent_of_strongest": null, "kinetic_energy_and_motion": "P 38%, O 35%, In 25%; shifts HPO₃ groups"}, {"frequency_cm-1": 261, "symmetry": "E1", "area_percent_of_strongest": null, "kinetic_energy_and_motion": "O 76%; turns HPO₃ groups"}, {"frequency_cm-1": 265, "symmetry": "A1", "area_percent_of_strongest": null, "kinetic_energy_and_motion": "O 49%, In 28%, P 22%; shifts HPO₃ groups"}, {"frequency_cm-1": 266, "symmetry": "E2", "area_percent_of_strongest": null, "kinetic_energy_and_motion": "O 73%"}, {"frequency_cm-1": 289, "symmetry": "E2", "area_percent_of_strongest": null, "kinetic_energy_and_motion": "O 75%, In 18%; turns HPO₃ groups"}, {"frequency_cm-1": 290, "symmetry": "E1", "area_percent_of_strongest": null, "kinetic_energy_and_motion": "O 73%, In 17%"}, {"frequency_cm-1": 435, "symmetry": "E2", "area_percent_of_strongest": null, "kinetic_energy_and_motion": "O 50%, H 36%; bends HPO₃ groups"}, {"frequency_cm-1": 437, "symmetry": "E1", "area_percent_of_strongest": null, "kinetic_energy_and_motion": "O 54%, H 31%; bends HPO₃ groups"}, {"frequency_cm-1": 448, "symmetry": "E2", "area_percent_of_strongest": null, "kinetic_energy_and_motion": "O 57%, P 22%, H 16%; bends HPO₃ groups"}, {"frequency_cm-1": 451, "symmetry": "E1", "area_percent_of_strongest": null, "kinetic_energy_and_motion": "O 53%, P 22%, H 20%; bends HPO₃ groups"}, {"frequency_cm-1": 500, "symmetry": "E1", "area_percent_of_strongest": null, "kinetic_energy_and_motion": "H 49%, O 43%"}, {"frequency_cm-1": 503, "symmetry": "E2", "area_percent_of_strongest": null, "kinetic_energy_and_motion": "H 48%, O 44%"}, {"frequency_cm-1": 523, "symmetry": "A1", "area_percent_of_strongest": null, "kinetic_energy_and_motion": "P 54%, O 44%; bends HPO₃ groups"}, {"frequency_cm-1": 624, "symmetry": "A1", "area_percent_of_strongest": null, "kinetic_energy_and_motion": "O 63%, P 34%; bends HPO₃ groups"}, {"frequency_cm-1": 972, "symmetry": "A1", "area_percent_of_strongest": null, "kinetic_energy_and_motion": "H 88%; bends H₃O groups"}, {"frequency_cm-1": 999, "symmetry": "A1", "area_percent_of_strongest": null, "kinetic_energy_and_motion": "O 88%; stretches P–O symmetrically"}, {"frequency_cm-1": 1005, "symmetry": "E1", "area_percent_of_strongest": null, "kinetic_energy_and_motion": "H 92%; bends HPO₃ groups"}, {"frequency_cm-1": 1006, "symmetry": "E2", "area_percent_of_strongest": null, "kinetic_energy_and_motion": "H 91%; bends HPO₃ groups"}, {"frequency_cm-1": 1022, "symmetry": "E2", "area_percent_of_strongest": null, "kinetic_energy_and_motion": "H 69%, P 20%; bends HPO₃ groups"}, {"frequency_cm-1": 1022, "symmetry": "E1", "area_percent_of_strongest": null, "kinetic_energy_and_motion": "H 63%, P 19%, O 18%; bends HPO₃ groups"}, {"frequency_cm-1": 1036, "symmetry": "E2", "area_percent_of_strongest": null, "kinetic_energy_and_motion": "O 45%, P 35%, H 20%; stretches P–O antisymmetrically"}, {"frequency_cm-1": 1037, "symmetry": "E1", "area_percent_of_strongest": null, "kinetic_energy_and_motion": "O 40%, P 35%, H 25%; stretches P–O antisymmetrically"}, {"frequency_cm-1": 1104, "symmetry": "A1", "area_percent_of_strongest": null, "kinetic_energy_and_motion": "O 90%; stretches P–O symmetrically"}, {"frequency_cm-1": 1130, "symmetry": "E1", "area_percent_of_strongest": null, "kinetic_energy_and_motion": "O 64%, P 31%; stretches P–O antisymmetrically"}, {"frequency_cm-1": 1130, "symmetry": "E2", "area_percent_of_strongest": null, "kinetic_energy_and_motion": "O 63%, P 31%; stretches P–O antisymmetrically"}, {"frequency_cm-1": 1557, "symmetry": "E1", "area_percent_of_strongest": null, "kinetic_energy_and_motion": "H 92%; bends H₃O groups"}, {"frequency_cm-1": 1557, "symmetry": "E2", "area_percent_of_strongest": null, "kinetic_energy_and_motion": "H 92%; bends H₃O groups"}, {"frequency_cm-1": 2528, "symmetry": "A1", "area_percent_of_strongest": null, "kinetic_energy_and_motion": "H 97%; stretches P–H"}, {"frequency_cm-1": 2576, "symmetry": "A1", "area_percent_of_strongest": null, "kinetic_energy_and_motion": "H 97%; stretches P–H"}, {"frequency_cm-1": 3354, "symmetry": "E2", "area_percent_of_strongest": null, "kinetic_energy_and_motion": "H 92%; stretches O–H antisymmetrically"}, {"frequency_cm-1": 3354, "symmetry": "E1", "area_percent_of_strongest": null, "kinetic_energy_and_motion": "H 92%; stretches O–H antisymmetrically"}, {"frequency_cm-1": 3379, "symmetry": "A1", "area_percent_of_strongest": null, "kinetic_energy_and_motion": "H 99%; stretches O–H symmetrically"}], "optical_modes_by_where_symmetry_allows_them": {"Raman": "15E2", "Raman and infrared": "11A1 + 14E1", "neither Raman nor infrared": "3A2 + 12B1 + 3B2"}, "mean_electronic_permittivity": 2.58}, "structure": {"cell": {"a": 5.52, "c": 12.239}, "sites": [["In", "2b", "1/3", "2/3", 0], ["H", "2a", 0, 0, 0.0477], ["H", "2b", "1/3", "2/3", 0.7421], ["H", "6c", 0.2346, 0.7654, 0.3335], ["P", "2a", 0, 0, 0.4336], ["P", "2b", "1/3", "2/3", 0.6285], ["O", "2b", "1/3", "2/3", 0.3091], ["O", "6c", 0.1515, 0.8485, 0.8916], ["O", "6c", 0.4858, 0.5142, 0.5941]], "relaxed_in": "r²SCAN+rVV10", "starting_structure": "a measured one from the Crystallography Open Database"}, "ground_state": {"method": "r²SCAN+rVV10", "program": "dft", "energy_above_hull_meV_per_atom": 55, "magnetic_order": "none"}, "notes_on_the_results": {"notes": ["Its lines under 50 cm⁻¹ aren't counted among the strongest, in the shares or in the efficiencies. They lie close to the laser's own line, and their areas go nearly as the inverse square of an unsure frequency. As calculated, and in percent of the strongest line above 50 cm⁻¹, the area is 13 at 33 cm⁻¹.", "By the unsettled areas, the line of largest area above 50 cm⁻¹, at 2576 cm⁻¹ and of symmetry A1, has an efficiency of 69.7 × 10⁻⁹ per cm and steradian, and 21% of the area of all the transverse lines above 50 cm⁻¹. Together, they have 335 × 10⁻⁹ per cm and steradian.", "No strongest line or area counts as a value, since the structure is unstable as calculated.", "In the vibration at 2576 cm⁻¹, with the largest move of an atom taken as 0.1 Å, the first-order changes of length include 0.00 to +0.10 Å for P–H (1.39 to 1.40 Å long).", "For the three strongest lines above 50 cm⁻¹ by the unsettled areas, the sites with at least 15% of the kinetic energy are: H2 (97%) in the A1 line at 2576 cm⁻¹; O1 (72%) in the A1 line at 159 cm⁻¹; O3 (42%), In (28%) and P2 (21%) in the A1 line at 265 cm⁻¹. An element's sites are numbered in the structure's order.", "An imaginary frequency means that in r²SCAN+rVV10 the crystal would distort along that vibration. Moving the atoms along the vibration at 519i cm⁻¹ would lower the space group to P6_3.", "An imaginary mode, A2 at 519i cm⁻¹, isn't Raman-active, and so isn't among the lines.", "The remaining notes are on the crystal's structure and ground state.", "Its cell's c ends 7% shorter than in the measured structure from which it began. The calculation leaves out thermal and zero-point expansion."]}, "run_times": {"this_property": ["r²SCAN+rVV10 finite-difference Γ-point phonons with their ground state (30 atoms, 32 k-points): 77 s on 16 vCPUs (AMD EPYC).", "r²SCAN DFPT permittivity and Born charges with their ground state (30 atoms, 32 k-points, further k-points of its own for the field's response): 17 s on 16 vCPUs (AMD EPYC).", "r²SCAN DFPT Raman tensors and χ⁽²⁾ with their ground state (30 atoms, 18 k-points, 32-point k-mesh for the density and further k-points of its own for the field's response): 85 s on 16 vCPUs (Intel Xeon).", "Together these used 48 vCPU-minutes."]}}